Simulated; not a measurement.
{"formula": "Mg6Ir5Cu", "space_group": "Cmmm", "property": "Bader charges", "method": {"name": "r²SCAN, with Bader's analysis of the density", "program": "our DFT code", "known_error": "In our tests on over 100 crystals, our DFT code's and VASP's mean charges of an element differed by 0.01 e in the median, and by about 0.3 e at most, in perchlorates, where our DFT code's match a calculation with all the electrons."}, "notes": ["Sites are numbered by element in the order of the structure's list, and are given only where an element's atoms differ by 0.05 e or more.", "A Bader charge is not an oxidation state: in a salt it's usually smaller, and in an alloy it also counts how the atoms share the space.", "Our own script averages the atoms' charges, and gives any maximum of the density on a bond between two like atoms of a non-metal or metalloid to those atoms.", "Electrons between the atoms, as in an electride, count as an atom's unless the density has a maximum there.", "The values leave out spin–orbit coupling."], "values": {"mean_charges_e": {"Mg": 1.61, "Ir": -1.8, "Cu": -0.64}, "charges_of_unlike_sites_e": {"Ir1": -1.82, "Ir2": -1.7, "Ir3": -1.9}, "mean_basin_volumes_Å3": {"Mg": 4.9, "Ir": 26.0, "Cu": 17.8}}, "structure": {"cell": {"a": 4.342, "b": 13.032, "c": 6.26}, "sites": [["Mg", "4k", 0, 0, 0.2494], ["Mg", "8n", 0, 0.3318, 0.2477], ["Ir", "2b", 0.5, 0, 0], ["Ir", "4i", 0, 0.164, 0], ["Ir", "4j", 0, 0.1648, 0.5], ["Cu", "2c", 0.5, 0, 0.5]], "relaxed_in": "r²SCAN", "starting_structure": "a calculated one from the Alexandria database"}, "ground_state": {"method": "r²SCAN", "program": "our DFT code", "energy_above_hull_meV_per_atom": 72, "magnetic_order": "none"}, "run_times": {"this_property": ["Our DFT code, r²SCAN single point with Bader charges (12 atoms, 480 k-points): 63 s on 4 vCPUs (Intel Xeon)."]}}